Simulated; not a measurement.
{"formula": "CsHgHF6", "space_group": "Cm", "property": "refractive index and optical absorption", "method": {"name": "r²SCAN by independent particles, moved to HSE06's gap, without excitons, local fields, phonons or spin–orbit coupling", "program": "dft", "known_error": "In our tests on 54 crystals with direct gaps over 1.2 eV, it missed the refractive index measured below the gap by 3% on average, while Abbe numbers were about a quarter too high, and absorption near the edge was often only half the measured."}, "notes": ["The onsets share the error of HSE06's gap. In our tests on 150 semiconductors to which it gave 1 to 4 eV, HSE06 missed the measured gap by 0.3 eV on average, and was up to about 1 eV too narrow in ionic ones.", "Coordinates of k are in the reciprocal axes of the conventional cell."], "caution": "Some of these results are doubtful; see the notes after them.", "values": {"refractive_index_at_long_wavelengths": 1.69, "electronic_permittivity": 2.87, "refractive_index_at_589_nm": 1.84, "refractive_index_at_589_nm_by_polarisation": {"along b": 1.49, "along c": 1.92, "perpendicular to the bc plane": 2.06}, "birefringence_at_long_wavelengths": 0.393, "birefringence_at_589_nm": 0.566, "abbe_number": null, "onset_of_direct_absorption_at_1_per_μm_eV": 2.13, "onset_above_band_gap_eV": 0.13, "onset_of_direct_absorption_at_10_per_μm_eV": 2.67, "direct_absorption_at_589_nm_per_μm": 0.72, "efficiency_of_an_ideal_solar_cell_0.5_μm_thick_by_direct_absorption_percent": 13.6}, "structure": {"cell": {"a": 9.343, "b": 4.911, "c": 6.474, "beta": 96.86}, "sites": [["Cs", "2a", 0, 0, 0], ["Hg", "2a", 0.3337, 0, 0.5358], ["H", "2a", 0.7414, 0, 0.3005], ["F", "2a", 0.1305, 0, 0.4432], ["F", "2a", 0.2932, 0, 0.8219], ["F", "2a", 0.3767, 0, 0.2515], ["F", "2a", 0.5348, 0, 0.6424], ["F", "2a", 0.6901, 0, 0.155], ["F", "2a", 0.8224, 0, 0.4898]], "relaxed_in": "r²SCAN", "starting_structure": "a calculated one from the Alexandria database"}, "ground_state": {"method": "r²SCAN", "program": "dft", "energy_above_hull_meV_per_atom": 0, "magnetic_order": "none"}, "notes_on_the_results": {"notes": ["Every transition is moved up by 1.22 eV, which makes the least direct gap 2.05 eV, as in HSE06. The band gap in HSE06 is 2.01 eV, and without phonons nothing is absorbed between the two.", "The transition across r²SCAN's least direct gap, at a point near k = (0, 0.5, 0), is forbidden or nearly so: its Kane energy 2|p|²/m is under 0.01 eV. No transition at that point up to 3.0 eV higher has a mean Kane energy of 1 eV.", "Some polarisation reaches 1 per μm at 2.09 eV, but from 2.37 to 2.58 eV none does, and only at 3.38 eV do they all. The first polarisation lies at 7° from c and the last perpendicular to the bc plane, 81° apart. In between, the strongest absorption falls back to 0.57 per μm, at 2.55 eV.", "Up to 9 eV, the mean ε₂, smoothed by 0.1 eV, has 5 peaks, of which the lowest in energy and the most prominent are 1.9 at 2.8 eV, 1.3 at 4.6 eV, 9.4 at 5.7 eV and 0.33 at 6.8 eV.", "Light of 589 nm lies above the direct gap, so the index there is the real part of a complex one, which we haven't tested and which can change fast with the wavelength. The mean index rises by 0.2170 from 656 to 486 nm, for an Abbe number of 3.9, which doesn't count, since the crystal absorbs at or near those wavelengths.", "Sunlight (AM1.5G) offers 14.5 mA/cm² above the band gap of 2.01 eV, of which a film 500 nm thick on a mirror, with no reflection at its front, absorbs 8.8. With only the radiative loss of a perfect absorber with that gap, a film's efficiency would be 13.6%. That is as uncertain as the absorption near the edge.", "The shift exceeds the gap that it corrects, so the strength of the absorption near the edge is uncertain. If p, d or f levels of Hg form a band edge, spin–orbit coupling mixes them, which can brighten a weak or forbidden transition, though not one that parity forbids, and can shrink the spread between polarisations.", "Spin–orbit coupling, which is left out, widens the least direct gap by 0.05 eV, and may move the onsets by as much.", "A weaker band lies below the main absorption, and the onset at 1 per μm may be either's.", "The remaining notes are on the crystal's structure and ground state.", "At its size, the gap in r²SCAN is typically 20 to 40% too narrow, by our tests, and can be under half the real one."]}, "run_times": {"this_property": ["HSE06 single point with band energies (9 atoms, 135 k-points, bands at 8 k-points): 15 s on 16 vCPUs (AMD EPYC).", "r²SCAN single point with independent-particle optics (9 atoms, 240 k-points, 120-point k-mesh for the optics, 67 bands, k·p interpolation between the k-points): 86 s on 4 vCPUs (Intel Xeon).", "r²SCAN single point with independent-particle optics (9 atoms, 240 k-points, 1 k-point for the optics, 13 empty bands): 43 s on 4 vCPUs (Intel Xeon).", "Together these used 13 vCPU-minutes."]}}